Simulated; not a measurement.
{"subject": "A step of wet etching: the Ge–Ge bond of GeH₂(GeH₃)–GeH₃, attacked in water by H₂O₂ with NH₃, as an oxidant, with 3 further water molecules", "context": "The cluster is a free molecule that stands for one site of germanium, with no lattice to hold it. The etchant is met in the SC-1 clean. Clusters and etchants are crossed systematically, so this needn't be a workable etch, and one step's rate isn't a film's etch rate.", "cluster_smiles": "[GeH3][GeH2:1][GeH3:2]", "etchant_smiles": "[OH:3][OH:4].N", "numbered_atoms": "1 is the centre, 2 leaves it, and 3 or an atom like it attacks, and parts from 4. Protons on N, O, S and halogens are free to move, so the names are of the starting forms.", "total_charge": 0, "method": {"search": "A learned potential (OrbMol-v2), with a correction for the solvent that we fitted to DFT, searched at random for the complexes, intermediates and saddles, with protons passing directly or by way of the other molecules. It kept only paths on which the named etchant breaks the named bond, though a water may bind the centre too, and which leave the cluster's other bonds whole. So an attack by another of the molecules, on another bond or on a capping group may be faster. Most of that search ran on a quicker network that we taught to copy the potential, which then refined the lowest. All structures are closed shells, so no path by way of radicals, or of the solid's own electrons and holes, was searched.", "structures_and_vibrations": "B3LYP-D4 in PySCF, in a C-PCM continuum of water with SMD's radii (but at least 2 Å for metals), then converged the lowest candidates, followed each saddle downhill to both its ends by relaxations in short steps, and gave the vibrations, by differences of its forces. Its basis is def2-SVP on H to F, and def2-TZVP on heavier atoms without the main groups' f functions, with diffuse functions on N, chalcogens and halogens. Every structure, vibration and energy here is from DFT or beyond. ", "energies": "Final energies are single points by PySCF, in the def2-TZVPD basis with density fitting, in SMD's continuum of water at 25 °C, with SMD18's radii for Br and I and at least 2 Å for each metal. Elements past Kr have def2's scalar-relativistic core potentials, and there is no other relativity, no spin–orbit coupling and no counterpoise correction. The second continuum is C-PCM, with 1.2 times the van der Waals radii (1.32 Å for H, and at least 2.4 Å for metals) and no surface tensions. The values in a vacuum are on the same structures. There most ions with two or more negative charges don't bind their last electrons, which only the basis holds in. CCSD(T) is a composite estimate of its basis limit in a vacuum, with ωB97M-V's solvation energy added: Hartree–Fock in quadruple zeta, MP2's correlation extrapolated from triple and quadruple zeta (both by PySCF), and Psi4's DLPNO-CCSD(T) less its local MP2 in triple zeta, with its normal cut-offs, but for a tight one on pairs and looser ones on triples. The bases are jun-cc-pV(n+d)Z for H, B to F and Al to Cl, cc-pwCVnZ for the d block, and aug-cc-pwCVnZ less its highest diffuse shell for the heavier p block, with core potentials from Cu on. The d block's outer cores and the heavier p block's d shells are correlated, and other cores are frozen. On 14 small reactions of ours, the local approximation was 0.014 eV (0.6% of their mean size) from canonical CCSD(T) on average, and at most 0.04 eV (3%), and bound every complex a little too weakly.", "charges_and_bond_orders": "Charges, Wiberg's bond orders (both in intrinsic atomic orbitals) and frontier levels are ωB97M-V's in SMD. Atoms are numbered by their lines in that point's own structure, and angles are in degrees.", "free_energies": "A free energy adds to each method's energy the zero-point and thermal terms of a rigid rotor and harmonic oscillator, with Grimme's free-rotor entropy for soft modes, at 1 mol/L. Each state is the lowest arrangement that was found for it, with no symmetry number or entropy of conformers, so values are for one bond. Changes of conformer and of hydrogen bonds, the moves of protons away from an intermediate's centre or within the reactants' and products' complexes, and a metal's uptake of water are all taken to be fast.", "barriers_and_rates": "The barrier is the largest rise in free energy along the path, from the separate reactants, their complex, or any intermediate that is reached before that rise's top. B3LYP-D4, with estimated thermal terms, judges which minima off the path are so reached. But where such a minimum seemed deep enough to raise the barrier, and its way in lay within about 30 kJ/mol of that top, ωB97M-V at 25 °C settles it for all methods. Every method's barrier is along the path that is lowest by ωB97M-V, which needn't be its own lowest. Rates are Eyring's, with no tunnelling or recrossing. The continuum is that of pure water at 25 °C at every temperature, which is a rough stand-in for a hot or concentrated bath, and its own entropy is counted in the energy. Bringing molecules together costs a gas's entropy here, so a barrier from the separate reactants probably grows too fast with temperature, by roughly 15 kJ/mol in 100 K, and these rates give no reliable activation energy."}, "known_errors": "These calculations missed their check against measurements, in every method. On 31 measured rates of molecules in water, ωB97M-V's barriers are 13 kJ/mol (17%) off on average, which is over a hundredfold in rate. It orders 49 of 53 clearly different pairs of molecules' rates rightly, but its differences are about as far off as the measured ones are large. Against 19 etch rates of Si, Ge and their compounds, each taken as one site's barrier, it's 27 kJ/mol (30%) off, and orders only 16 of 21 clear pairs rightly, so it doesn't predict selectivities. Its 22 activation energies are 30 kJ/mol (51%) too low on average. No molecule tested an oxidation, fluoride's attack on Si, or any bond of Si or Ge but Si–O, and nothing tested HfO₂, ZrO₂, a low-k film or any III–V compound but AlN. For bonds of Ge, ωB97M-V rightly makes SiGe slower than Si in TMAH, but with a barrier 40 kJ/mol (46%) too high. That of Ge in H₂O₂ is 57 (83%) too high, which wrongly makes it slower than Si there, though it really etches far faster. In our oxidations by peroxides, ωB97M-V is on average 14 kJ/mol (about 12% of the barrier) above CCSD(T) at 100 highest saddles whose O–O is over 1.7 Å, by up to 49, but on average level with it at 292 shorter ones. So a barrier with a long O–O is probably too high, and its choice between two mechanisms with unlike O–O lengths is unreliable. The products' complex is the lowest oxidised form that was found, which may lie further steps beyond the last saddle. In our own tests, three new searches in place of the one, with an earlier and less thorough way of following them up, moved 102 barriers by 4 kJ/mol (6%) on average, 13 of them by over 10, and by at most 26. Converging and vibrating the structures again in a triple-zeta basis on every atom moved 21 smaller cases' barriers by 1.2 kJ/mol (1.4%) on average, and by at most 4. The forces leave out the grid's response. Adding it, on a finer grid, moved 34 structures' free energies by 0.3 kJ/mol on average (0.4% of a typical barrier), and by at most 3.", "separate_reactants": {"about": "The zero of every level is the cluster alone at 1 mol/L, and the etchant together with its waters at 1 mol/L, each in the continuum. That leaves out the coming together of NH₃ and H₂O₂ from a dilute bath, whose free energy is +3 kJ/mol by ωB97M-V at 1 mol/L, from three waters round each.", "cluster": {"centre": "Ge2", "centre's_charge": 0.15, "centre's_neighbours": [{"atoms": "Ge2–Ge3", "group": "GeH₃, which leaves", "length_ang": 2.437, "bond_order": 0.99, "charge": 0.28}, {"atoms": "Ge2–Ge1", "group": "GeH₃", "length_ang": 2.437, "bond_order": 0.99, "charge": 0.28, "angle_from_the_leaving_atom": 111}, {"atoms": "Ge2–H7", "group": "H", "length_ang": 1.546, "bond_order": 0.97, "charge": -0.08, "angle_from_the_leaving_atom": 110}, {"atoms": "Ge2–H8", "group": "H", "length_ang": 1.546, "bond_order": 0.97, "charge": -0.08, "angle_from_the_leaving_atom": 110}], "highest_filled_eV": -9.348, "lowest_empty_eV": 1.337}, "etchant_with_its_waters": {"molecules": "H₂O₂ + NH₃ + 3 H₂O", "highest_filled_eV": -10.094}}, "mechanism": "oxidation in one step", "lowest_path_found": [{"point": "the reactants' complex", "molecules": "Ge₃H₈ + H₂O₂ + NH₃ + 3 H₂O", "free_energy_at_25_C_kJ_per_mol": {"ωB97M-V": 24.0, "PBE0-D3(BJ)": 21.2, "r²SCAN-D4": 24.4, "LC-ωPBE-D3(BJ)": 22.0, "ωB97M-V in C-PCM": 43.9}, "energy_without_thermal_terms_by_ωB97M-V_kJ_per_mol": -30.2, "centre": "Ge2", "centre's_charge": 0.14, "centre's_neighbours": [{"atoms": "Ge2–Ge3", "group": "GeH₃, which leaves", "length_ang": 2.437, "bond_order": 0.99, "charge": 0.27}, {"atoms": "Ge2–Ge1", "group": "GeH₃", "length_ang": 2.437, "bond_order": 1.0, "charge": 0.27, "angle_from_the_leaving_atom": 112}, {"atoms": "Ge2–H13", "group": "H", "length_ang": 1.547, "bond_order": 0.97, "charge": -0.07, "angle_from_the_leaving_atom": 108}, {"atoms": "Ge2–H14", "group": "H", "length_ang": 1.544, "bond_order": 0.96, "charge": -0.08, "angle_from_the_leaving_atom": 110}]}, {"point": "saddle 1", "what": "Between the two ends of its descents, Ge2–O5 forms, Ge3–O5 forms, Ge2–Ge3 breaks and O4–O5 breaks.", "unstable_mode_per_cm": "525i", "that_mode_mostly_changes": ["O4–O5", "Ge2–O5", "Ge3–O5"], "free_energy_at_25_C_kJ_per_mol": {"ωB97M-V": 148.1, "PBE0-D3(BJ)": 133.4, "r²SCAN-D4": 103.5, "LC-ωPBE-D3(BJ)": 172.6, "ωB97M-V in C-PCM": 151.3}, "energy_without_thermal_terms_by_ωB97M-V_kJ_per_mol": 88.6, "centre": "Ge2", "centre's_charge": 0.2, "centre's_neighbours": [{"atoms": "Ge2–Ge3", "group": "GeH₃(O), which leaves", "length_ang": 2.584, "bond_order": 0.7, "charge": 0.42}, {"atoms": "Ge2–Ge1", "group": "GeH₃", "length_ang": 2.439, "bond_order": 0.99, "charge": 0.26, "angle_from_the_leaving_atom": 127}, {"atoms": "Ge2–O5", "group": "O(Ge)(O)", "length_ang": 2.353, "bond_order": 0.26, "charge": -0.57, "hydrogen_bonds_accepted": 1, "angle_from_the_leaving_atom": 51}, {"atoms": "Ge2–H13", "group": "H", "length_ang": 1.568, "bond_order": 0.9, "charge": -0.13, "angle_from_the_leaving_atom": 97}, {"atoms": "Ge2–H14", "group": "H", "length_ang": 1.549, "bond_order": 0.96, "charge": -0.09, "angle_from_the_leaving_atom": 112}], "other_changing_bonds": [{"atoms": "Ge3–O5", "length_ang": 2.141, "bond_order": 0.34}, {"atoms": "O4–O5", "length_ang": 1.703, "bond_order": 0.71}]}, {"point": "the products' complex", "molecules": "Ge₃H₈O + NH₃ + 4 H₂O", "free_energy_at_25_C_kJ_per_mol": {"ωB97M-V": -319.7, "PBE0-D3(BJ)": -303.4, "r²SCAN-D4": -309.1, "LC-ωPBE-D3(BJ)": -318.6, "ωB97M-V in C-PCM": -299.1}, "energy_without_thermal_terms_by_ωB97M-V_kJ_per_mol": -377.7, "centre": "Ge2", "centre's_charge": 0.67, "centre's_neighbours": [{"atoms": "Ge2–Ge3", "group": "GeH₃(O), which leaves", "length_ang": 3.253, "bond_order": 0, "charge": 0.81}, {"atoms": "Ge2–Ge1", "group": "GeH₃", "length_ang": 2.437, "bond_order": 0.97, "charge": 0.26}, {"atoms": "Ge2–O5", "group": "O(Ge)", "length_ang": 1.839, "bond_order": 0.71, "charge": -0.89, "hydrogen_bonds_accepted": 2}, {"atoms": "Ge2–H13", "group": "H", "length_ang": 1.538, "bond_order": 0.95, "charge": -0.08}, {"atoms": "Ge2–H14", "group": "H", "length_ang": 1.544, "bond_order": 0.94, "charge": -0.09}]}], "barrier": {"at_25_C_kJ_per_mol": {"ωB97M-V": 148.1, "PBE0-D3(BJ)": 133.4, "r²SCAN-D4": 103.5, "LC-ωPBE-D3(BJ)": 172.6, "ωB97M-V in C-PCM": 151.3}, "range_over_the_methods_kJ_per_mol": 69.1, "that_range_as_percent_of_ωB97M-V's_barrier": 47, "by_ωB97M-V_it_runs": "from the separate reactants to saddle 1", "its_parts_by_ωB97M-V_kJ_per_mol": {"energy_in_a_vacuum": 89.9, "the_continuum": -1.3, "zero_point_energy": 4.6, "thermal_enthalpy": 0.5, "minus_T_times_entropy": 54.4}, "the_same_rise_by_the_structures'_B3LYP-D4_kJ_per_mol": 133.9}, "rates": [{"celsius": 25, "barrier_by_ωB97M-V_kJ_per_mol": 148.1, "log10_of_the_rate_per_second_with_1_mol_per_L_of_etchant_with_its_parts_together": {"ωB97M-V": -13.2, "PBE0-D3(BJ)": -10.6, "r²SCAN-D4": -5.3, "LC-ωPBE-D3(BJ)": -17.4, "ωB97M-V in C-PCM": -13.7}}, {"celsius": 80, "barrier_by_ωB97M-V_kJ_per_mol": 158.3, "log10_of_the_rate_per_second_with_1_mol_per_L_of_etchant_with_its_parts_together": {"ωB97M-V": -10.5, "PBE0-D3(BJ)": -8.4, "r²SCAN-D4": -3.9, "LC-ωPBE-D3(BJ)": -14.2, "ωB97M-V in C-PCM": -11.0}}], "net_reaction": {"about": "That bond's reaction with the neutral reagent, between separate molecules in the continuum with no explicit water, each at 1 mol/L but for water, which is pure. The path's own products may differ from these, as by taking up water. Against eight measured equilibria, ωB97M-V's net reactions are 28 kJ/mol (109%) too favourable for the four in which HF replaces a borate's OH, and 6 (47%) off on average for the rest.", "smiles": "OO + [GeH3][GeH2][GeH3] >> O + [GeH3][O][GeH2][GeH3]", "free_energy_at_25_C_kJ_per_mol": {"ωB97M-V": -341.5, "PBE0-D3(BJ)": -325.2, "r²SCAN-D4": -334.5, "LC-ωPBE-D3(BJ)": -339.6, "CCSD(T)": -347.4, "ωB97M-V in C-PCM": -335.0}, "energy_without_thermal_terms_by_ωB97M-V_kJ_per_mol": -354.6}, "starts_in_the_search": 7800, "series": ["Ge–GeH₃, with H or GeH₃ on the centre, in which what changes is the number of GeH₃ groups on the centre", "Ge(GeH₃)–GeH₃, with H or OH on the centre, in which what changes is the number of OH groups on the centre", "Ge(GeH₃)–GeH₃, with H or F on the centre, in which what changes is the number of F groups on the centre", "MH₂ with two M′H₃ groups, one of which leaves, in which what changes is the elements M and M′", "GeH₂(GeH₃)–GeH₃ with each etchant"], "structures_ang": {"the separate cluster": ["Ge 0.078 -1.775 1.013", "Ge -0.942 0.286 0.205", "Ge 0.616 1.564 -1.163", "H 1.325 -1.458 1.865", "H -0.905 -2.591 1.881", "H 0.518 -2.656 -0.175", "H -2.202 -0.053 -0.624", "H -1.400 1.145 1.406", "H -0.028 2.865 -1.689", "H 1.074 0.728 -2.376", "H 1.867 1.945 -0.344"], "the reactants' complex": ["Ge -0.175 2.154 2.044", "Ge -0.169 2.597 -0.352", "Ge -1.678 1.125 -1.574", "O 0.955 -2.056 1.279", "O 0.816 -3.233 0.457", "N -1.553 -1.419 1.838", "O 2.602 -0.151 0.222", "O 1.901 -0.147 -2.403", "O 0.287 -2.310 -2.017", "H -1.618 1.950 2.550", "H 0.635 0.885 2.373", "H 0.444 3.334 2.825", "H -0.621 4.057 -0.592", "H 1.268 2.476 -0.906", "H -3.130 1.629 -1.429", "H -1.627 -0.317 -1.033", "H -1.329 1.085 -3.077", "H -0.024 -1.802 1.506", "H 0.641 -2.862 -0.455", "H -1.934 -0.801 1.118", "H -1.641 -0.927 2.729", "H -2.168 -2.235 1.886", "H 1.987 -0.826 0.605", "H 2.341 0.683 0.641", "H 2.182 -0.069 -1.455", "H 1.387 0.657 -2.574", "H 0.842 -1.511 -2.213", "H -0.622 -1.970 -1.993"], "saddle 1": ["Ge 0.563 -2.001 1.927", "Ge -1.729 -1.624 1.184", "Ge -2.776 0.632 0.486", "O -0.298 0.218 -2.014", "O -1.101 -0.185 -0.568", "N 0.859 1.457 0.498", "O -0.173 2.930 -1.869", "O 3.332 0.210 -0.139", "O 1.942 -1.269 -1.971", "H 1.477 -2.385 0.744", "H 0.638 -3.142 2.969", "H 1.157 -0.737 2.585", "H -2.609 -1.864 2.460", "H -2.138 -2.768 0.223", "H -3.635 0.673 -0.799", "H -2.064 1.986 0.710", "H -3.855 0.617 1.641", "H -0.954 -0.141 -2.633", "H 0.124 0.755 0.215", "H 0.741 1.716 1.481", "H 1.810 1.052 0.346", "H 0.727 2.283 -0.104", "H -1.047 3.257 -1.608", "H -0.299 1.955 -2.005", "H 2.897 -0.383 -0.805", "H 3.608 -0.381 0.578", "H 1.087 -0.757 -1.997", "H 1.716 -2.104 -1.532"], "the products' complex": ["Ge -0.121 -2.118 -1.749", "Ge 1.637 -0.537 -1.159", "Ge 1.737 -0.893 2.072", "O -1.342 0.773 0.758", "O 1.350 0.053 0.559", "N -2.481 -1.690 1.253", "O 0.311 3.606 -1.541", "O 1.713 2.749 0.747", "O -1.696 1.648 -1.768", "H 0.277 -2.857 -3.043", "H -1.462 -1.399 -1.979", "H -0.290 -3.152 -0.620", "H 1.635 0.762 -1.982", "H 3.042 -1.177 -1.149", "H 0.737 -2.056 2.156", "H 3.187 -1.388 1.941", "H 1.552 0.127 3.203", "H -0.383 0.559 0.718", "H -1.785 -0.110 0.939", "H -3.193 -1.707 1.986", "H -1.737 -2.326 1.550", "H -2.904 -2.106 0.420", "H -0.386 2.924 -1.662", "H 0.795 3.321 -0.734", "H 1.598 1.766 0.718", "H 1.247 3.029 1.549", "H -1.422 0.915 -2.340", "H -1.616 1.283 -0.844"]}, "run_times": ["search by a learned potential (OrbMol-v2) plus a model of solvation (28 atoms): 947 s on 32 vCPUs (AMD EPYC).", "convergence of saddles, with the descents to their ends, by B3LYP-D4 in C-PCM water, in PySCF (28 atoms): 1,299 s on 8 vCPUs (AMD EPYC).", "relaxation of the lowest candidates by B3LYP-D4 in C-PCM water, in PySCF, 2 runs (28 atoms): 505 to 542 s each on 8 vCPUs (AMD EPYC, Intel Xeon).", "vibrations by B3LYP-D4 in C-PCM water, in PySCF, 3 runs (28 atoms): 618 to 933 s each on 32 vCPUs (AMD EPYC, Intel Xeon).", "search by a learned potential (OrbMol-v2) plus a model of solvation, 3 runs (11 to 17 atoms): 83 to 508 s each on 16 vCPUs (AMD EPYC).", "relaxation of the lowest candidates by B3LYP-D4 in C-PCM water, in PySCF, 5 runs (3 to 17 atoms): 17 to 174 s each on 4 vCPUs (AMD EPYC, Intel Xeon).", "vibrations by B3LYP-D4 in C-PCM water, in PySCF, 3 runs (3 to 11 atoms): 7 to 227 s each on 4 vCPUs (AMD EPYC).", "vibrations by B3LYP-D4 in C-PCM water, in PySCF, 2 runs (12 to 17 atoms): 108 to 131 s each on 16 vCPUs (Intel Xeon).", "search by a learned potential (OrbMol-v2) plus a model of solvation, 2 runs (3 to 4 atoms): 10 to 60 s each on 4 vCPUs (AMD EPYC).", "def2-TZVPD single points in PySCF, in four functionals in SMD water, and in ωB97M-V also in C-PCM and a vacuum, 8 runs (3 to 28 atoms): 18 to 1,203 s each on 4 vCPUs (AMD EPYC)."]}